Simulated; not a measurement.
{"formula": "Fe4Ni7Pd", "space_group": "P-1", "property": "orbital make-up of the electronic states", "method": {"name": "r²SCAN, with Löwdin's projections of the states", "program": "our DFT code", "known_error": "In our tests on 61 crystals, our DFT code and VASP agreed within 0.05 eV on a centre and 1 point on a share nine times in ten, but another choice of orbitals often changes a share by 10 to 60% of itself, and typically moves a centre by 0.1 eV, or by 0.3 for an early metal's d and 0.7 for a metal's p."}, "notes": ["Our DFT code projects the states on free atoms' orbitals, made orthogonal by Löwdin's method, and our own script averages over energy, so counts and shares are approximate.", "A shell's centre is the mean energy of the middle 80% of its filled states, over all its element's atoms, and its marks are the means around their 10% and 90% points. Its count includes its share of the bonds, so a formally empty shell has one too.", "Energies are from the Fermi level, and states are counted down to −12 eV. A shell may have gaps between its marks, so its centre is a mean and needn't be a level. Weight in a distant band can pull a mark far out, and the centre too.", "Densities of states are of both spins, and are converged to about 5%, except beside narrow peaks and in dips. Those at the Fermi level are averaged over about 0.1 eV, so beside a steep edge they take in its tail.", "The rest of the states lies in shells that aren't named, such as most elements' outer s, or in no orbital, as between the atoms. Most metals' empty p shells aren't projected on, so their neighbours' counts and shares take in part of that weight.", "The remaining notes are on the crystal's structure and ground state.", "r²SCAN puts the magnetic metals Cr, Fe and Co too low in energy beside many of their compounds, so one that has been made can seem unstable, most of all where that element is among its competing phases.", "r²SCAN can give a metal moments that are too large, or that the real one lacks, and can choose the wrong order."], "values": {"filled_shells": {"Fe 3d": {"electrons_per_atom": 6.6, "centre_eV": -3.35, "lower_mark_eV": -5.3, "upper_mark_eV": -1.1}, "Ni 3d": {"electrons_per_atom": 8.8, "centre_eV": -2.29, "lower_mark_eV": -4.3, "upper_mark_eV": -0.9}, "Pd 4d": {"electrons_per_atom": 9.3, "centre_eV": -3.92, "lower_mark_eV": -5.6, "upper_mark_eV": -1.3}}, "states_at_the_fermi_level_per_eV_per_atom": 0.72, "mean_states_per_eV_per_atom_in_ranges_from_the_fermi_level": {"−1.5 to 0 eV": 1.33, "−0.3 to 0 eV": 0.71, "0 to 0.3 eV": 0.8, "0 to 1.5 eV": 0.81}, "shares_at_the_fermi_level_percent": {"Ni 3d": 49, "Fe 3d": 31, "Pd 4d": 5, "the rest": 15}, "states_at_the_fermi_level_per_eV_per_atom_of_its_element": {"Fe 3d": 0.67, "Ni 3d": 0.61, "Pd 4d": 0.45}}, "structure": {"cell": {"a": 4.409, "b": 5.04, "c": 6.62, "alpha": 100.76, "beta": 108.06, "gamma": 90.27}, "sites": [["Fe", "2i", 0.1793, 0.9255, 0.6713], ["Fe", "2i", 0.3265, 0.3346, 0.3363], ["Ni", "1a", 0, 0, 0], ["Ni", "2i", 0.1711, 0.4155, 0.6582], ["Ni", "2i", 0.3299, 0.8386, 0.339], ["Ni", "2i", 0.4992, 0.7553, 0.9959], ["Pd", "1c", 0, 0.5, 0]], "relaxed_in": "r²SCAN", "starting_structure": "a calculated one from the Alexandria database"}, "ground_state": {"method": "r²SCAN", "program": "our DFT code", "energy_above_hull_meV_per_atom": 80, "magnetic_order": "ferromagnetic"}, "repeats": [{"of": "the analysis of the shells", "report": ["Our own script projected VASP's r²SCAN states of our DFT code's structure on free atoms' orbitals, made orthogonal by Löwdin's method, so counts and shares are approximate.", "Filled states per atom, of the shells that this analysis covers, with their centre, and in brackets their mean energies around the 10% and the 90% mark: Fe 3d, 6.6 electrons at −3.35 eV (−5.27 to −1.13); Ni 3d, 8.8 electrons at −2.29 eV (−4.27 to −0.91); Pd 4d, 9.3 electrons at −3.92 eV (−5.59 to −1.33).", "Energies are from the Fermi level, and states are counted down to −12 eV. A shell may have gaps between its marks, and a little weight in a distant band can pull either one far out."]}, {"of": "the analysis of the Fermi level", "report": ["Our own script projected VASP's r²SCAN states of our DFT code's structure on free atoms' orbitals, made orthogonal by Löwdin's method, so counts and shares are approximate.", "States at the Fermi level, per eV and per atom of each element: Fe 3d 0.672, Ni 3d 0.618 and Pd 4d 0.459. So the states there are 31% Fe 3d, 49% Ni 3d, 5% Pd 4d and 15% in other orbitals.", "All the states, of both spins, per eV and atom: 0.734 at the Fermi level. Below it they average 0.711 over 0.3 eV and 1.328 over 1.5 eV, and above it 0.796 and 0.813.", "Within 1.5 eV of the Fermi level, and averaged over about 0.1 eV, that density is highest (2.92) at −1.40 eV. It is lowest (0.67) at +1.35 eV."]}], "notes_on_the_results": {"notes": ["Within 1.5 eV of the Fermi level the density of states, per eV and atom and averaged over about 0.1 eV, is highest (2.91) at −1.40 eV. Within 1.5 eV of the Fermi level it is lowest (0.67) at +1.35 eV."]}, "run_times": {"this_property": ["Our DFT code, r²SCAN single point with density of states (12 atoms, 378 k-points, 2,288-point k-mesh for the density of states, spin-polarised): 6.3 min on 16 vCPUs (Intel Xeon)."]}}